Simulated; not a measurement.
{"material": "amorphous HfO₂ on GaSb", "family": "amorphous insulators on silicon, germanium and other cubic channels", "design": {"channel": "GaSb", "host": "Hf", "guest": null, "share": 0.3, "nitrogen": 0}, "what": "one periodic stack of amorphous HfO₂ and GaSb(001), with two interfaces", "formula": "Ga48Hf50O112Sb40", "method": "A stack is periodic, with two abrupt interfaces on GaSb(001), and has no native oxide, interlayer, hydrogen or fixed charge. Both of the channel's faces end in Ga. The insulator has just enough extra anions to take the electrons of the faces' cut bonds. The insulator was melted and quenched between the faces by the learned potential PET-MAD, with every mass set to 25 u, under restraints that keep the channel whole, its back bonds free of anions, the anions apart and the film unpolarised. Then r²SCAN relaxed it for up to about eight steps at one k-point, with the channel's inner planes held, and lined up the two sides by the potentials at their atoms. The insulator's edges are medians over 6 cells of the glass alone, which PET-MAD quenched and r²SCAN relaxed. They are from PBE0 with 1/ε∞ of exact exchange, in one snapshot of PET-MAD's zero-point and 300 K vibrations. The channel's edges are HSE06's at r²SCAN's lattice, with the valence edge raised as spin–orbit coupling raises r²SCAN's. The code is our DFT code, but for the channel's lattice and spin–orbit shift and the glass's ε∞, which are VASP's.", "check_against_measurements": {"summary": "This method failed its check, against internal photoemission from one group on 12 channels and photoemission from seven groups on silicon. Between channels, a change in the insulator's conduction edge over the channel's valence edge was 0.68 eV off (root mean square), where 0.5 was allowed and predicting no change gives 0.70. A change of insulator was 0.69 eV off for electrons, against 0.64, and 0.87 for holes, against 0.92. Without silica, both were about twice as far off as predicting no change. Against internal photoemission, the conduction edges of insulators other than silica lay 0.5 eV too low on silicon, on average, and 0.5 eV too high on germanium. Barriers for holes were 0.7 eV too high on average, and Al₂O₃'s and HfO₂'s on silicon 0.9 to 2.3 eV too high. Nine of the alloy channels weren't compared, SiGe among them. The channel's gap, which the barrier for electrons subtracts, is unchecked, as are the density, the permittivity and the bonds.", "properties": {}}, "caveats": ["The potential feels no long-range field, and it sets where the ions near the interface end up, and so the interface's dipole. Melting eight pairs again in r²SCAN moved their mean barriers by up to 0.7 eV, and the standard errors leave that out.", "A stack has a gap if r²SCAN gives it over 0.3 eV at its one k-point. The others are averaged in, and the mean is unsound if they are the majority.", "By our own rule, a cell is partly crystallised if its cations' strongest Bragg peak is over half a perfect crystal's. Glassy ones have 0.15 to 0.4 of it, and some lie between.", "The hybrid's gaps of these glasses can miss those of real films by about 2 eV either way. Silica's is 9.9 eV against a measured 8.9 (Afanas'ev and Stesmans, 2000)."], "this_stack": {"electron_barrier_ev": 2.195, "hole_barrier_ev": 3.521, "r2scan_gap_at_one_k_point_ev": 1.057}, "mean_of_all_stacks": {"electron_barrier_ev": 2.408, "hole_barrier_ev": 3.308, "percent_with_a_gap": 100.0}, "partly_crystallised": false, "strongest_bragg_peak_of_the_cations": 0.288, "mean_atom_of_the_channel_faces": {"bonds_to_insulator_anions": 2.188, "bonds_to_insulator_cations": 0.0, "bonds_along_the_face": 0.0, "share_with_under_four_bonds": 0.062}, "largest_force_left_ev_angstrom": 0.095, "quench_ps": 13.8, "structure_from_learned_potential": {"lattice_angstrom": [[12.272, 0.0, 0.0], [0.0, 12.272, 0.0], [0.0, 0.0, 31.511]], "sites_fractional": [["Ga", 0.9588, 0.9784, 0.4824], ["Ga", 0.2322, 0.2465, 0.494], ["Ga", 0.0361, 0.5203, 0.4825], ["Ga", 0.245, 0.728, 0.4767], ["Ga", 0.5165, 0.9714, 0.5324], ["Ga", 0.7443, 0.2581, 0.4734], ["Ga", 0.5503, 0.5575, 0.4878], ["Ga", 0.7546, 0.7741, 0.4752], ["Sb", 0.1275, 0.37, 0.4361], ["Sb", 0.3795, 0.1166, 0.4522], ["Sb", 0.1254, 0.8837, 0.4402], ["Sb", 0.3907, 0.6242, 0.4334], ["Sb", 0.6196, 0.3953, 0.436], ["Sb", 0.8721, 0.1266, 0.4319], ["Sb", 0.603, 0.8979, 0.443], ["Sb", 0.8806, 0.6263, 0.4387], ["Ga", 0.0021, 0.2534, 0.3871], ["Ga", 0.2582, 0.0117, 0.3936], ["Ga", 0.0041, 0.7535, 0.3904], ["Ga", 0.2531, 0.4979, 0.3887], ["Ga", 0.4864, 0.2445, 0.3943], ["Ga", 0.7399, 0.9949, 0.3891], ["Ga", 0.5071, 0.7609, 0.3889], ["Ga", 0.7555, 0.5057, 0.3884], ["Sb", 0.125, 0.125, 0.3408], ["Sb", 0.375, 0.375, 0.3408], ["Sb", 0.125, 0.625, 0.3408], ["Sb", 0.375, 0.875, 0.3408], ["Sb", 0.625, 0.125, 0.3408], ["Sb", 0.875, 0.375, 0.3408], ["Sb", 0.625, 0.625, 0.3408], ["Sb", 0.875, 0.875, 0.3408], ["Ga", 0.0, 0.0, 0.2921], ["Ga", 0.25, 0.25, 0.2921], ["Ga", 0.0, 0.5, 0.2921], ["Ga", 0.25, 0.75, 0.2921], ["Ga", 0.5, 0.0, 0.2921], ["Ga", 0.75, 0.25, 0.2921], ["Ga", 0.5, 0.5, 0.2921], ["Ga", 0.75, 0.75, 0.2921], ["Sb", 0.125, 0.375, 0.2434], ["Sb", 0.375, 0.125, 0.2434], ["Sb", 0.125, 0.875, 0.2434], ["Sb", 0.375, 0.625, 0.2434], ["Sb", 0.625, 0.375, 0.2434], ["Sb", 0.875, 0.125, 0.2434], ["Sb", 0.625, 0.875, 0.2434], ["Sb", 0.875, 0.625, 0.2434], ["Ga", 0.0, 0.25, 0.1947], ["Ga", 0.25, 0.0, 0.1947], ["Ga", 0.0, 0.75, 0.1947], ["Ga", 0.25, 0.5, 0.1947], ["Ga", 0.5, 0.25, 0.1947], ["Ga", 0.75, 0.0, 0.1947], ["Ga", 0.5, 0.75, 0.1947], ["Ga", 0.75, 0.5, 0.1947], ["Sb", 0.125, 0.125, 0.146], ["Sb", 0.375, 0.375, 0.146], ["Sb", 0.125, 0.625, 0.146], ["Sb", 0.375, 0.875, 0.146], ["Sb", 0.625, 0.125, 0.146], ["Sb", 0.875, 0.375, 0.146], ["Sb", 0.625, 0.625, 0.146], ["Sb", 0.875, 0.875, 0.146], ["Ga", 0.0104, 0.9902, 0.0956], ["Ga", 0.2579, 0.242, 0.0983], ["Ga", 0.0018, 0.4981, 0.0937], ["Ga", 0.2474, 0.7452, 0.0936], ["Ga", 0.5001, 0.0002, 0.0986], ["Ga", 0.7555, 0.2452, 0.0966], ["Ga", 0.5058, 0.5028, 0.0948], ["Ga", 0.7571, 0.7394, 0.0981], ["Sb", 0.1423, 0.3635, 0.0469], ["Sb", 0.3771, 0.1171, 0.0477], ["Sb", 0.1417, 0.881, 0.0428], ["Sb", 0.3802, 0.6233, 0.0425], ["Sb", 0.6444, 0.3813, 0.0483], ["Sb", 0.8847, 0.1187, 0.0483], ["Sb", 0.6267, 0.8691, 0.0552], ["Sb", 0.8744, 0.623, 0.0425], ["Ga", 0.0544, 0.201, 0.003], ["Ga", 0.2775, 0.0209, 0.9782], ["Ga", 0.985, 0.7757, 0.9996], ["Ga", 0.3088, 0.4371, 0.9991], ["Ga", 0.5054, 0.2597, 0.0085], ["Ga", 0.7706, 0.9657, 0.0072], ["Ga", 0.4721, 0.8045, 0.0012], ["Ga", 0.7435, 0.5091, 0.9884], ["O", 0.493, 0.1984, 0.7675], ["O", 0.2444, 0.8617, 0.8562], ["O", 0.6265, 0.3768, 0.7938], ["O", 0.5586, 0.7938, 0.9511], ["O", 0.9975, 0.6664, 0.5808], ["O", 0.6764, 0.5744, 0.8701], ["O", 0.0509, 0.1499, 0.6523], ["O", 0.8507, 0.4299, 0.6558], ["O", 0.4287, 0.276, 0.6769], ["O", 0.2988, 0.3648, 0.5192], ["O", 0.0165, 0.3845, 0.7213], ["Hf", 0.0304, 0.0568, 0.9248], ["Hf", 0.1094, 0.8834, 0.6217], ["O", 0.1699, 0.246, 0.7913], ["O", 0.0593, 0.4803, 0.5388], ["Hf", 0.6109, 0.6563, 0.9222], ["Hf", 0.5846, 0.1531, 0.827], ["Hf", 0.3305, 0.856, 0.6892], ["Hf", 0.6594, 0.8664, 0.8161], ["Hf", 0.7499, 0.0985, 0.6625], ["Hf", 0.6444, 0.704, 0.5701], ["O", 0.7536, 0.5314, 0.7401], ["Hf", 0.7037, 0.8536, 0.6955], ["Hf", 0.1028, 0.0967, 0.8092], ["O", 0.5148, 0.3223, 0.5828], ["Hf", 0.3786, 0.7915, 0.5758], ["O", 0.1971, 0.269, 0.704], ["Hf", 0.1113, 0.5573, 0.932], ["O", 0.9374, 0.5808, 0.704], ["Hf", 0.134, 0.8046, 0.9021], ["Hf", 0.1638, 0.3878, 0.7533], ["O", 0.5701, 0.2209, 0.9562], ["O", 0.1256, 0.0786, 0.9804], ["O", 0.0037, 0.5684, 0.8827], ["O", 0.2666, 0.0641, 0.8188], ["O", 0.6844, 0.0026, 0.9584], ["O", 0.9382, 0.1362, 0.8067], ["Hf", 0.8251, 0.8706, 0.9129], ["O", 0.8454, 0.5347, 0.8222], ["O", 0.5635, 0.1003, 0.8946], ["Hf", 0.8883, 0.746, 0.6125], ["O", 0.5968, 0.3657, 0.7118], ["O", 0.062, 0.0716, 0.7425], ["O", 0.8156, 0.7408, 0.6762], ["O", 0.0323, 0.9458, 0.8087], ["O", 0.8434, 0.8875, 0.5022], ["O", 0.2079, 0.5491, 0.7716], ["Hf", 0.9592, 0.7998, 0.8122], ["O", 0.1985, 0.9453, 0.9294], ["O", 0.4258, 0.9165, 0.8834], ["O", 0.6772, 0.9526, 0.6481], ["O", 0.5375, 0.829, 0.5518], ["O", 0.4681, 0.1007, 0.567], ["Hf", 0.7163, 0.151, 0.9259], ["O", 0.7149, 0.215, 0.8651], ["O", 0.0504, 0.7098, 0.951], ["O", 0.7593, 0.6322, 0.6097], ["O", 0.0154, 0.7801, 0.6549], ["O", 0.3179, 0.1099, 0.6547], ["Hf", 0.1305, 0.3641, 0.5749], ["O", 0.1853, 0.4819, 0.876], ["O", 0.241, 0.5126, 0.5815], ["O", 0.0048, 0.215, 0.9464], ["O", 0.6223, 0.859, 0.7498], ["O", 0.4472, 0.9603, 0.6999], ["O", 0.4915, 0.5251, 0.5385], ["O", 0.6591, 0.2217, 0.6274], ["O", 0.4474, 0.5555, 0.7193], ["O", 0.624, 0.504, 0.6518], ["Hf", 0.9695, 0.3233, 0.6632], ["O", 0.2666, 0.5048, 0.9503], ["Hf", 0.2788, 0.3536, 0.6593], ["Hf", 0.8419, 0.2542, 0.8254], ["O", 0.6116, 0.5587, 0.9689], ["Hf", 0.9177, 0.3525, 0.9318], ["Hf", 0.8154, 0.9714, 0.5616], ["O", 0.8483, 0.09, 0.6072], ["O", 0.6821, 0.7018, 0.794], ["O", 0.1702, 0.7329, 0.7144], ["O", 0.3932, 0.3249, 0.9755], ["O", 0.8399, 0.3457, 0.7728], ["O", 0.8147, 0.9186, 0.8042], ["Hf", 0.7759, 0.5623, 0.6757], ["O", 0.1247, 0.643, 0.4944], ["O", 0.6627, 0.0322, 0.5478], ["O", 0.3422, 0.3641, 0.7717], ["O", 0.8208, 0.4938, 0.9361], ["O", 0.2414, 0.4772, 0.6984], ["Hf", 0.147, 0.632, 0.5591], ["O", 0.7616, 0.8193, 0.5768], ["O", 0.4967, 0.7861, 0.8156], ["O", 0.3512, 0.7019, 0.6637], ["Hf", 0.385, 0.4259, 0.5661], ["O", 0.8702, 0.8725, 0.9773], ["O", 0.5228, 0.5607, 0.7903], ["Hf", 0.921, 0.4951, 0.7618], ["Hf", 0.5546, 0.3525, 0.6472], ["O", 0.4575, 0.6503, 0.8949], ["O", 0.114, 0.3863, 0.6387], ["O", 0.3095, 0.112, 0.7389], ["Hf", 0.284, 0.621, 0.7238], ["O", 0.5952, 0.7103, 0.6925], ["Hf", 0.3363, 0.2036, 0.7928], ["Hf", 0.2886, 0.0116, 0.8786], ["O", 0.336, 0.1157, 0.9278], ["O", 0.6245, 0.1443, 0.7029], ["O", 0.1984, 0.7727, 0.5941], ["O", 0.9952, 0.6556, 0.7786], ["O", 0.3026, 0.623, 0.8362], ["Hf", 0.1285, 0.578, 0.8285], ["O", 0.946, 0.056, 0.5337], ["O", 0.9445, 0.8468, 0.7464], ["O", 0.3777, 0.7607, 0.742], ["Hf", 0.4419, 0.2409, 0.9159], ["O", 0.4221, 0.3898, 0.8912], ["Hf", 0.0083, 0.7234, 0.7146], ["Hf", 0.3261, 0.0485, 0.5965], ["Hf", 0.4936, 0.4187, 0.7589], ["Hf", 0.8434, 0.6004, 0.8845], ["O", 0.9195, 0.3296, 0.8709], ["Hf", 0.4911, 0.6078, 0.6587], ["O", 0.2991, 0.7063, 0.5315], ["O", 0.2821, 0.3034, 0.5987], ["O", 0.1172, 0.0939, 0.8747], ["O", 0.1846, 0.9384, 0.6769], ["O", 0.6629, 0.6604, 0.509], ["O", 0.991, 0.8977, 0.9043], ["O", 0.7084, 0.2528, 0.5275], ["O", 0.0522, 0.4472, 0.7983], ["Hf", 0.6103, 0.1904, 0.5689], ["O", 0.9814, 0.2872, 0.5936], ["O", 0.033, 0.4433, 0.9611], ["Hf", 0.0169, 0.132, 0.5858], ["O", 0.4264, 0.1994, 0.8484], ["O", 0.8571, 0.0534, 0.9141], ["O", 0.9568, 0.8992, 0.5938], ["O", 0.5011, 0.6829, 0.6019], ["O", 0.2375, 0.6836, 0.9103], ["Hf", 0.6864, 0.5406, 0.8061], ["Hf", 0.3768, 0.7596, 0.8562], ["O", 0.8082, 0.9919, 0.7104], ["Hf", 0.5319, 0.7104, 0.7574], ["O", 0.67, 0.8845, 0.8832], ["O", 0.4185, 0.935, 0.9736], ["O", 0.4186, 0.4602, 0.6352], ["O", 0.1589, 0.0281, 0.5911], ["O", 0.8313, 0.2255, 0.694], ["Hf", 0.3393, 0.5264, 0.8922], ["Hf", 0.7132, 0.2707, 0.7382], ["O", 0.0851, 0.7369, 0.845], ["O", 0.7903, 0.2706, 0.954], ["O", 0.723, 0.1667, 0.786], ["O", 0.3567, 0.9035, 0.6245], ["Hf", 0.1701, 0.1067, 0.6954], ["O", 0.8605, 0.7609, 0.8612], ["O", 0.3615, 0.9351, 0.5444], ["Hf", 0.4532, 0.1211, 0.7065], ["Hf", 0.9061, 0.0052, 0.7619], ["Hf", 0.5429, 0.9479, 0.9255], ["O", 0.5783, 0.0041, 0.8138], ["O", 0.7696, 0.7121, 0.9277], ["O", 0.1304, 0.2176, 0.5411]]}, "structure_after_r2scan": {"lattice_angstrom": [[12.272, 0.0, 0.0], [0.0, 12.272, 0.0], [0.0, 0.0, 31.511]], "sites_fractional": [["Ga", 0.9501, 0.9779, 0.4836], ["Ga", 0.2296, 0.2494, 0.4959], ["Ga", 0.0275, 0.5181, 0.4812], ["Ga", 0.2378, 0.7265, 0.4761], ["Ga", 0.504, 0.9699, 0.5343], ["Ga", 0.7386, 0.2549, 0.4743], ["Ga", 0.5447, 0.5559, 0.4895], ["Ga", 0.75, 0.7712, 0.4765], ["Sb", 0.1262, 0.3688, 0.4368], ["Sb", 0.3752, 0.1172, 0.4546], ["Sb", 0.1208, 0.8853, 0.4423], ["Sb", 0.3883, 0.6254, 0.4347], ["Sb", 0.618, 0.3961, 0.4373], ["Sb", 0.8684, 0.1255, 0.4326], ["Sb", 0.6028, 0.8943, 0.4423], ["Sb", 0.8768, 0.6284, 0.4386], ["Ga", 0.0008, 0.252, 0.3874], ["Ga", 0.257, 0.0106, 0.3942], ["Ga", 0.0041, 0.7542, 0.3905], ["Ga", 0.2529, 0.4976, 0.3892], ["Ga", 0.4857, 0.2436, 0.3948], ["Ga", 0.7383, 0.993, 0.3886], ["Ga", 0.5062, 0.7588, 0.3884], ["Ga", 0.7541, 0.5049, 0.3884], ["Sb", 0.125, 0.125, 0.3408], ["Sb", 0.375, 0.375, 0.3408], ["Sb", 0.125, 0.625, 0.3408], ["Sb", 0.375, 0.875, 0.3408], ["Sb", 0.625, 0.125, 0.3408], ["Sb", 0.875, 0.375, 0.3408], ["Sb", 0.625, 0.625, 0.3408], ["Sb", 0.875, 0.875, 0.3408], ["Ga", 0.0, 0.0, 0.2921], ["Ga", 0.25, 0.25, 0.2921], ["Ga", 0.0, 0.5, 0.2921], ["Ga", 0.25, 0.75, 0.2921], ["Ga", 0.5, 0.0, 0.2921], ["Ga", 0.75, 0.25, 0.2921], ["Ga", 0.5, 0.5, 0.2921], ["Ga", 0.75, 0.75, 0.2921], ["Sb", 0.125, 0.375, 0.2434], ["Sb", 0.375, 0.125, 0.2434], ["Sb", 0.125, 0.875, 0.2434], ["Sb", 0.375, 0.625, 0.2434], ["Sb", 0.625, 0.375, 0.2434], ["Sb", 0.875, 0.125, 0.2434], ["Sb", 0.625, 0.875, 0.2434], ["Sb", 0.875, 0.625, 0.2434], ["Ga", 0.0, 0.25, 0.1947], ["Ga", 0.25, 0.0, 0.1947], ["Ga", 0.0, 0.75, 0.1947], ["Ga", 0.25, 0.5, 0.1947], ["Ga", 0.5, 0.25, 0.1947], ["Ga", 0.75, 0.0, 0.1947], ["Ga", 0.5, 0.75, 0.1947], ["Ga", 0.75, 0.5, 0.1947], ["Sb", 0.125, 0.125, 0.146], ["Sb", 0.375, 0.375, 0.146], ["Sb", 0.125, 0.625, 0.146], ["Sb", 0.375, 0.875, 0.146], ["Sb", 0.625, 0.125, 0.146], ["Sb", 0.875, 0.375, 0.146], ["Sb", 0.625, 0.625, 0.146], ["Sb", 0.875, 0.875, 0.146], ["Ga", 0.0084, 0.992, 0.0959], ["Ga", 0.2555, 0.2438, 0.0983], ["Ga", 0.001, 0.498, 0.0941], ["Ga", 0.2473, 0.7442, 0.0939], ["Ga", 0.4983, 0.002, 0.0992], ["Ga", 0.755, 0.2457, 0.097], ["Ga", 0.5055, 0.5034, 0.0954], ["Ga", 0.756, 0.7391, 0.0984], ["Sb", 0.1358, 0.3628, 0.047], ["Sb", 0.3734, 0.1168, 0.048], ["Sb", 0.1358, 0.8772, 0.0429], ["Sb", 0.3783, 0.6213, 0.0426], ["Sb", 0.6408, 0.38, 0.0486], ["Sb", 0.8792, 0.1165, 0.0481], ["Sb", 0.6218, 0.8673, 0.0565], ["Sb", 0.8697, 0.6195, 0.0429], ["Ga", 0.0451, 0.2021, 0.0038], ["Ga", 0.2667, 0.0144, 0.9816], ["Ga", 0.9748, 0.7731, 0.0005], ["Ga", 0.3012, 0.437, 0.0005], ["Ga", 0.4993, 0.2605, 0.0097], ["Ga", 0.762, 0.9651, 0.008], ["Ga", 0.4676, 0.8021, 0.0033], ["Ga", 0.7358, 0.5072, 0.989], ["O", 0.479, 0.1837, 0.7694], ["O", 0.2339, 0.8613, 0.8579], ["O", 0.6103, 0.3764, 0.7948], ["O", 0.5536, 0.793, 0.9534], ["O", 0.9823, 0.6679, 0.5773], ["O", 0.6656, 0.5741, 0.871], ["O", 0.0364, 0.1508, 0.6536], ["O", 0.8369, 0.426, 0.6575], ["O", 0.4145, 0.271, 0.6768], ["O", 0.3126, 0.3633, 0.5175], ["O", 0.0043, 0.3816, 0.7225], ["Hf", 0.0216, 0.054, 0.9272], ["Hf", 0.0928, 0.8778, 0.6219], ["O", 0.1583, 0.2438, 0.7925], ["O", 0.0491, 0.4788, 0.5382], ["Hf", 0.6023, 0.6561, 0.9234], ["Hf", 0.5718, 0.1486, 0.8289], ["Hf", 0.3136, 0.8531, 0.6902], ["Hf", 0.6536, 0.8618, 0.818], ["Hf", 0.7364, 0.0969, 0.6632], ["Hf", 0.6263, 0.6961, 0.5692], ["O", 0.7392, 0.5272, 0.741], ["Hf", 0.6911, 0.8517, 0.696], ["Hf", 0.0911, 0.0939, 0.8108], ["O", 0.5035, 0.3248, 0.5832], ["Hf", 0.3647, 0.7892, 0.5763], ["O", 0.1849, 0.2667, 0.7044], ["Hf", 0.1008, 0.555, 0.9332], ["O", 0.9228, 0.5771, 0.705], ["Hf", 0.124, 0.803, 0.9031], ["Hf", 0.1528, 0.3844, 0.7544], ["O", 0.562, 0.223, 0.957], ["O", 0.1175, 0.0795, 0.982], ["O", 0.9933, 0.5659, 0.8837], ["O", 0.254, 0.0614, 0.8202], ["O", 0.6708, 0.0054, 0.9612], ["O", 0.9257, 0.1327, 0.808], ["Hf", 0.817, 0.8677, 0.914], ["O", 0.8336, 0.5325, 0.8228], ["O", 0.5521, 0.0983, 0.8968], ["Hf", 0.8728, 0.74, 0.6112], ["O", 0.5791, 0.3621, 0.7131], ["O", 0.0504, 0.0699, 0.7435], ["O", 0.8041, 0.7393, 0.6775], ["O", 0.0235, 0.943, 0.8095], ["O", 0.8358, 0.8859, 0.5039], ["O", 0.2001, 0.5446, 0.7738], ["Hf", 0.9496, 0.798, 0.8122], ["O", 0.1871, 0.9436, 0.9311], ["O", 0.4147, 0.915, 0.8858], ["O", 0.6635, 0.9516, 0.6491], ["O", 0.523, 0.8239, 0.5504], ["O", 0.4536, 0.0987, 0.5704], ["Hf", 0.7061, 0.1505, 0.9274], ["O", 0.7034, 0.2104, 0.8661], ["O", 0.0407, 0.7075, 0.9523], ["O", 0.7429, 0.629, 0.6109], ["O", 0.0041, 0.767, 0.6535], ["O", 0.3018, 0.1053, 0.6552], ["Hf", 0.1161, 0.3658, 0.5766], ["O", 0.1755, 0.4818, 0.8774], ["O", 0.2292, 0.5137, 0.5805], ["O", 0.996, 0.2138, 0.9469], ["O", 0.6132, 0.8585, 0.7514], ["O", 0.4317, 0.9563, 0.7008], ["O", 0.4964, 0.5386, 0.5442], ["O", 0.6438, 0.2182, 0.6279], ["O", 0.4335, 0.5556, 0.7205], ["O", 0.6098, 0.5011, 0.6545], ["Hf", 0.9574, 0.3203, 0.6644], ["O", 0.2572, 0.5049, 0.9518], ["Hf", 0.2659, 0.3539, 0.66], ["Hf", 0.8287, 0.2505, 0.826], ["O", 0.6036, 0.5583, 0.9698], ["Hf", 0.9081, 0.3501, 0.932], ["Hf", 0.8014, 0.967, 0.5626], ["O", 0.8355, 0.0878, 0.6083], ["O", 0.6728, 0.7002, 0.795], ["O", 0.1543, 0.7292, 0.7161], ["O", 0.3836, 0.3232, 0.9775], ["O", 0.8263, 0.3439, 0.774], ["O", 0.8068, 0.9166, 0.8051], ["Hf", 0.7622, 0.5591, 0.6766], ["O", 0.1163, 0.6411, 0.4929], ["O", 0.6474, 0.0284, 0.5498], ["O", 0.3328, 0.3591, 0.7727], ["O", 0.8114, 0.4919, 0.9364], ["O", 0.2301, 0.4748, 0.7003], ["Hf", 0.1343, 0.6316, 0.5572], ["O", 0.746, 0.8128, 0.5755], ["O", 0.4876, 0.786, 0.8174], ["O", 0.3361, 0.6988, 0.6663], ["Hf", 0.3776, 0.4319, 0.5664], ["O", 0.8603, 0.8702, 0.9783], ["O", 0.5117, 0.5637, 0.7911], ["Hf", 0.9094, 0.4921, 0.7626], ["Hf", 0.5398, 0.3499, 0.648], ["O", 0.4466, 0.6516, 0.8972], ["O", 0.1012, 0.3876, 0.6403], ["O", 0.2944, 0.1095, 0.7394], ["Hf", 0.2699, 0.6199, 0.7256], ["O", 0.582, 0.7104, 0.6941], ["Hf", 0.3246, 0.1989, 0.794], ["Hf", 0.2779, 0.0113, 0.8805], ["O", 0.3264, 0.1128, 0.9304], ["O", 0.611, 0.1431, 0.7037], ["O", 0.1839, 0.7712, 0.5932], ["O", 0.9825, 0.6539, 0.7788], ["O", 0.2915, 0.6244, 0.8378], ["Hf", 0.1182, 0.5766, 0.8299], ["O", 0.9331, 0.0543, 0.5355], ["O", 0.9356, 0.8469, 0.7463], ["O", 0.3634, 0.76, 0.744], ["Hf", 0.4307, 0.2388, 0.918], ["O", 0.4095, 0.3889, 0.8933], ["Hf", 0.9923, 0.7209, 0.7142], ["Hf", 0.3097, 0.0436, 0.597], ["Hf", 0.4799, 0.4223, 0.7597], ["Hf", 0.8331, 0.5986, 0.8847], ["O", 0.9063, 0.3265, 0.8712], ["Hf", 0.4784, 0.6076, 0.6603], ["O", 0.2885, 0.7019, 0.5318], ["O", 0.2702, 0.3113, 0.5985], ["O", 0.1052, 0.0911, 0.8762], ["O", 0.1662, 0.9339, 0.6774], ["O", 0.6586, 0.6598, 0.5083], ["O", 0.9814, 0.8953, 0.9057], ["O", 0.6962, 0.2458, 0.5278], ["O", 0.041, 0.4462, 0.799], ["Hf", 0.5948, 0.1901, 0.5693], ["O", 0.9688, 0.2874, 0.5949], ["O", 0.0227, 0.4409, 0.9621], ["Hf", 0.0034, 0.1318, 0.5864], ["O", 0.4127, 0.1952, 0.8504], ["O", 0.8467, 0.0501, 0.9168], ["O", 0.9379, 0.8961, 0.5966], ["O", 0.4869, 0.6897, 0.6055], ["O", 0.2263, 0.682, 0.9118], ["Hf", 0.6742, 0.5391, 0.807], ["Hf", 0.3669, 0.7599, 0.8576], ["O", 0.7959, 0.9898, 0.7111], ["Hf", 0.5192, 0.7137, 0.7588], ["O", 0.6602, 0.8805, 0.8853], ["O", 0.409, 0.9299, 0.9759], ["O", 0.4062, 0.4599, 0.6369], ["O", 0.1416, 0.0245, 0.5921], ["O", 0.8188, 0.2227, 0.6953], ["Hf", 0.3293, 0.5268, 0.8939], ["Hf", 0.699, 0.2697, 0.7389], ["O", 0.0744, 0.7351, 0.8458], ["O", 0.7823, 0.2691, 0.9553], ["O", 0.7077, 0.1675, 0.7869], ["O", 0.3396, 0.8993, 0.6256], ["Hf", 0.1569, 0.1041, 0.6957], ["O", 0.8505, 0.759, 0.8615], ["O", 0.3484, 0.9331, 0.5456], ["Hf", 0.4394, 0.1169, 0.7076], ["Hf", 0.8961, 0.0038, 0.7619], ["Hf", 0.5327, 0.9468, 0.9275], ["O", 0.5729, 0.9996, 0.817], ["O", 0.7622, 0.7091, 0.929], ["O", 0.1237, 0.2209, 0.5427]]}, "definitions": "The barrier for holes is the channel's valence edge less the insulator's, and that for electrons is the insulator's conduction edge less the channel's. By our own rule, the glass's valence edge passes over one filled level for every 20 anions, which in oxides usually puts it 0.2 to 0.7 eV under the highest, and with nitrogen can put it further. Its conduction edge passes over up to as many empty levels that are spread over fewer than ten atoms.", "run_times": ["r²SCAN and HSE06 on the channel's crystal in our DFT code (8 atoms): 64 s on 16 vCPUs (AMD EPYC).", "melt, quench and vibrations of the glass with PET-MAD, 6 runs (99 atoms): 858 to 1,550 s each on 4 vCPUs (AMD EPYC, Intel Xeon).", "r²SCAN relaxation of the glass in our DFT code, 6 runs (99 atoms): 121 to 575 s each on 16 vCPUs (AMD EPYC, Intel Xeon).", "levels of the glass in our DFT code, once with HSE06 and twice with dielectric-dependent PBE0, 6 runs (99 atoms): 457 to 883 s each on 16 vCPUs (AMD EPYC, Intel Xeon).", "melt and quench of the insulator on the channel with PET-MAD, 10 runs (250 atoms): 523 to 1,205 s each on 16 vCPUs (AMD EPYC, Intel Xeon).", "r²SCAN relaxation of the stack in our DFT code, 10 runs (250 atoms): 425 to 1,038 s each on 16 vCPUs (AMD EPYC, Intel Xeon)."]}